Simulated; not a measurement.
{"series": "Reductive elimination of H–SMe from MH(SMe), in the gas", "what_changes": "the central atom, M", "about": "These values are gathered from the members' own records, and the series may have further members that aren't given here. A pair of members is compared in the methods that have both. The methods disagree on it if two put it in opposite orders, each by more than any stated margin, and it's otherwise too close to tell if one is within that margin. Signs are counted likewise. A percentage is null where the mean size is within the margin. Agreement between methods doesn't show that they're right.", "quantities": [{"quantity": "the reaction's enthalpy at 298 K, in kJ/mol", "methods_and_checks": ["Single points, in Gaussian bases, on PBE0-D3(BJ) structures, with shared vibrational and spin–orbit terms. CCSD(T) is in a triple-zeta basis, with MP2's correction to quadruple zeta. A member may never have been made. The check that follows covers only the members that are marked as within it. On 16 measured enthalpies of reductive elimination (of H2, CH4, SiH4 or a halogen, mostly from groups 13 and 14), ωB97M-V is off by a mean of 11 kJ/mol (3.7%), and passes the marks that were set beforehand."], "members": [{"member": "ZnH(SMe)", "note": "In ωB97M-V, the saddle is a mixture of spins (⟨S²⟩ is 0.30, against 0.00 for a pure singlet), and its energy isn't corrected for that.", "ωB97M-V": 58.8, "PBE0-D3(BJ)": 63.2, "r²SCAN-D4": 79.9, "ωB97M(2)": 61.6, "CCSD(T)": 64.5}, {"member": "SeH(SMe)", "ωB97M-V": 177.6, "PBE0-D3(BJ)": 194.9, "r²SCAN-D4": 195.6, "ωB97M(2)": 185.3, "CCSD(T)": 178.0}, {"member": "TeH(SMe)", "note": "Te has a degenerate ground state, whose spin–orbit lowering (about 27 kJ/mol to first order) is treated only roughly, and may be missed in part or wholly. Every method shares that error.", "ωB97M-V": 111.2, "PBE0-D3(BJ)": 128.9, "r²SCAN-D4": 124.6, "ωB97M(2)": 119.5, "CCSD(T)": 114.7}], "agreement": {"margin": 4.0, "all methods": {"on_each_member's_sign": {"agree": 3, "disagree": 0}, "on_each_pair's_order": {"agree": 3, "disagree": 0}}, "PBE0-D3(BJ) against ωB97M-V": {"on_each_member's_sign": {"agree": 3, "disagree": 0}, "on_each_pair's_order": {"agree": 3, "disagree": 0}, "mean_difference": 13.1, "mean_absolute_difference_as_percent_of_the_mean_size": 11.3, "mean_absolute_difference_in_changes_between_members_as_percent_of_their_mean_size": 11.2}, "r²SCAN-D4 against ωB97M-V": {"on_each_member's_sign": {"agree": 3, "disagree": 0}, "on_each_pair's_order": {"agree": 3, "disagree": 0}, "mean_difference": 17.5, "mean_absolute_difference_as_percent_of_the_mean_size": 15.1, "mean_absolute_difference_in_changes_between_members_as_percent_of_their_mean_size": 6.5}, "ωB97M(2) against ωB97M-V": {"on_each_member's_sign": {"agree": 3, "disagree": 0}, "on_each_pair's_order": {"agree": 3, "disagree": 0}, "mean_difference": 6.27, "mean_absolute_difference_as_percent_of_the_mean_size": 5.4, "mean_absolute_difference_in_changes_between_members_as_percent_of_their_mean_size": 4.6}, "CCSD(T) against ωB97M-V": {"on_each_member's_sign": {"agree": 3, "disagree": 0}, "on_each_pair's_order": {"agree": 3, "disagree": 0}, "mean_difference": 3.2, "mean_absolute_difference_as_percent_of_the_mean_size": 2.8, "mean_absolute_difference_in_changes_between_members_as_percent_of_their_mean_size": 4.5}}}, {"quantity": "the saddle point's enthalpy over the separate reactants at 298 K, in kJ/mol", "methods_and_checks": ["Single points, in Gaussian bases, on PBE0-D3(BJ) structures, with shared vibrational and spin–orbit terms. CCSD(T) is in a triple-zeta basis, with MP2's correction to quadruple zeta. A member may never have been made. The check that follows covers only the members that are marked as within it. A check on 9 measured activation energies (of β-hydride elimination from alkyls of B, Al and Ga, and of the decay of SiH4, Si2H6 and GeH4) missed its marks, as only 5 gave a saddle in PBE0. With ωB97M-V added for such saddles, 9 of the same cases give one, and ωB97M-V is off by a mean of 10 kJ/mol (6.3%), and most on Si2H6, whose saddle lies under its products. Its changes between like molecules are 83% off, and too few are clear for a verdict."], "members": [{"member": "ZnH(SMe)", "note": "In ωB97M-V, the saddle is a mixture of spins (⟨S²⟩ is 0.30, against 0.00 for a pure singlet), and its energy isn't corrected for that.", "ωB97M-V": 265.6, "PBE0-D3(BJ)": 242.2, "r²SCAN-D4": 235.1, "ωB97M(2)": 269.2, "CCSD(T)": 246.1}, {"member": "SeH(SMe)", "note": "The saddle is a singlet, and leads to products of that spin or to their complex. Reaching the triplet product needs a change of spin, and a saddle in that spin may lie lower. In enthalpy the saddle lies below the separate products, so parting those takes more than this barrier.", "ωB97M-V": 145.6, "PBE0-D3(BJ)": 135.9, "r²SCAN-D4": 131.2, "ωB97M(2)": 144.1, "CCSD(T)": 141.0}, {"member": "TeH(SMe)", "note": "The saddle is a singlet, and leads to products of that spin or to their complex. Reaching the triplet product needs a change of spin, and a saddle in that spin may lie lower. Te has a degenerate ground state, whose spin–orbit lowering (about 27 kJ/mol to first order) is treated only roughly, and may be missed in part or wholly. Every method shares that error.", "ωB97M-V": 129.8, "PBE0-D3(BJ)": 117.3, "r²SCAN-D4": 111.8, "ωB97M(2)": 126.6, "CCSD(T)": 121.9}], "agreement": {"margin": 4.0, "all methods": {"on_each_member's_sign": {"agree": 3, "disagree": 0}, "on_each_pair's_order": {"agree": 3, "disagree": 0}}, "PBE0-D3(BJ) against ωB97M-V": {"on_each_member's_sign": {"agree": 3, "disagree": 0}, "on_each_pair's_order": {"agree": 3, "disagree": 0}, "mean_difference": -15.2, "mean_absolute_difference_as_percent_of_the_mean_size": 8.4, "mean_absolute_difference_in_changes_between_members_as_percent_of_their_mean_size": 10.1}, "r²SCAN-D4 against ωB97M-V": {"on_each_member's_sign": {"agree": 3, "disagree": 0}, "on_each_pair's_order": {"agree": 3, "disagree": 0}, "mean_difference": -21.0, "mean_absolute_difference_as_percent_of_the_mean_size": 11.6, "mean_absolute_difference_in_changes_between_members_as_percent_of_their_mean_size": 11.9}, "ωB97M(2) against ωB97M-V": {"on_each_member's_sign": {"agree": 3, "disagree": 0}, "on_each_pair's_order": {"agree": 3, "disagree": 0}, "mean_difference": -0.367, "mean_absolute_difference_as_percent_of_the_mean_size": 1.5, "mean_absolute_difference_in_changes_between_members_as_percent_of_their_mean_size": 5.0}, "CCSD(T) against ωB97M-V": {"on_each_member's_sign": {"agree": 3, "disagree": 0}, "on_each_pair's_order": {"agree": 3, "disagree": 0}, "mean_difference": -10.7, "mean_absolute_difference_as_percent_of_the_mean_size": 5.9, "mean_absolute_difference_in_changes_between_members_as_percent_of_their_mean_size": 11.0}}}]}